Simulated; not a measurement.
{"formula": "C16H10AgClN4O6", "space_group": "P-1", "property": "relaxed structure and formation energy", "method": {"name": "r²SCAN+rVV10", "program": "dft", "known_error": "On molecular and organic crystals with hydrogen in our tests, none with a Hubbard U, it put 14 formation energies 0.1 eV per atom below their measured enthalpies, and made volumes 5% too small, on average. Its competing phases and elements may have used any of our builds. Put on one zero, their energies agreed within 0.13 meV per atom in nine of ten, but about one magnetic run in fifty ended in another state."}, "notes": ["The hull is built from a list of measured and predicted phases of these elements, in the same method. Most of those were relaxed by a learned potential and then loosely by DFT, which in a few left the potential's cell as it was.", "In our tests the cohesive energies of 22 transition metals missed by 0.4 eV per atom on average, and a compound carries its elements' errors in proportion.", "The formation energy leaves out zero-point energy, which matters with so much hydrogen.", "An organic compound can lie far above the hull and still keep, since its bonds change only over high barriers.", "The groups are judged by their atoms' distances, and leave out bonds to metals.", "A label such as C1 counts that element's sites, in the structure's order.", "The formation energy is relative to fcc Ag, graphite, O₂ molecules, N₂ molecules, H₂ molecules and Cl₂ molecules.", "Our list of phases has no other structure of this formula, so none was compared.", "r²SCAN+rVV10 puts Cu's and Ag's filled d levels too high, so such a compound's gap is typically 0.6 to 1.1 eV too narrow, and can close."], "values": {"formation_energy_eV_per_atom": -0.048, "energy_above_hull_meV_per_atom": 505, "cohesive_energy_eV_per_atom": 4.98, "band_gap_eV": 2.52, "gap_is_direct": true, "least_direct_gap_eV": 2.52, "density_g_per_cm3": 2.0, "volume_Å3_per_atom": 10.87, "magnetic_order": "none", "covalent_groups_of_non_metals_per_formula_unit": {"C16H8N4O": 1, "H2O": 1, "ClO4": 1}, "dimensions_of_bonding": 1, "is_polar": false, "nearest_neighbours_Å": {"O–H": 0.97, "C–H": 1.08, "C–N": 1.16, "C–O": 1.35, "C–C": 1.38, "O–Cl": 1.44, "Ag–N": 2.22}, "neighbours": {"Ag": "3 N (1 at 2.22, 1 at 2.29 and 1 at 2.33 Å) and 1 O at 2.43 Å [AgN₃O, with angles of 84 to 126°]", "C1, C3, C5, C7, C13, C14, C15 and C16": "1 H at 1.08 Å and 2 C at 1.38 to 1.40 Å (C–C–C 119 to 120°)", "C2, C4, C11 and C12": "3 C at 1.40 to 1.45 Å", "C6 and C9": "1 N at 1.30 to 1.31 Å, 1 O at 1.35 Å and 1 C at 1.44 to 1.45 Å", "C8 and C10": "1 N at 1.16 Å and 1 C at 1.42 Å (N–C–C 178 to 179°)", "O1": "2 C at 1.35 Å (105° apart)", "O2": "2 H at 0.97 Å (105° apart) and 1 Ag at 2.43 Å", "O3, O4, O5 and O6": "1 Cl at 1.44 to 1.46 Å", "N1 and N2": "1 C at 1.30 to 1.31 Å, 1 N at 1.38 Å (C–N–N 107°) and 1 Ag at 2.29 to 2.33 Å", "N3": "1 C at 1.16 Å", "N4": "1 C at 1.16 Å and 1 Ag at 2.22 Å (C–N–Ag 155°)", "H1, H2, H3, H4, H7, H8, H9 and H10": "1 C at 1.08 Å", "H5 and H6": "1 O at 0.97 Å, facing 1 O at 1.86 to 1.91 Å (O–H···O 168 to 172°)", "Cl": "4 O (2 at 1.44, 1 at 1.45 and 1 at 1.46 Å)"}, "shortest_distances_of_other_pairs_Å": {"Ag–Ag": 3.46}, "lowest_mixture_of_other_formulas": [{"formula": "C", "share_of_atoms": 0.322}, {"formula": "C3H3O3N3", "space_group": "C2/c", "share_of_atoms": 0.237, "formation_energy_eV_per_atom": -0.711, "structure_is_from": "the Materials Project"}, {"formula": "NH4HCO3", "space_group": "Pccn", "share_of_atoms": 0.197, "formation_energy_eV_per_atom": -0.965, "structure_is_from": "the Materials Project"}, {"formula": "NH4Cl", "space_group": "P-43m", "share_of_atoms": 0.158, "formation_energy_eV_per_atom": -0.706, "structure_is_from": "the Materials Project"}, {"formula": "CO2", "space_group": "Pa-3", "share_of_atoms": 0.059, "formation_energy_eV_per_atom": -1.384, "structure_is_from": "the Materials Project"}, {"formula": "Ag", "share_of_atoms": 0.026}], "energy_above_that_mixture_meV_per_atom": 505}, "structure": {"cell": {"a": 9.059, "b": 9.568, "c": 10.36, "alpha": 69.84, "beta": 78.67, "gamma": 84.4}, "sites": [["Ag", "2i", 0.1238, 0.3605, 0.0768], ["C", "2i", 0.0427, 0.7663, 0.2691], ["C", "2i", 0.046, 0.6854, 0.5165], ["C", "2i", 0.0631, 0.205, 0.468], ["C", "2i", 0.0653, 0.1228, 0.7147], ["C", "2i", 0.0987, 0.6715, 0.3846], ["C", "2i", 0.1056, 0.5857, 0.6364], ["C", "2i", 0.1182, 0.1086, 0.5833], ["C", "2i", 0.1212, 0.0212, 0.8326], ["C", "2i", 0.2553, 0.4183, 0.7423], ["C", "2i", 0.2858, 0.0263, 0.189], ["C", "2i", 0.3775, 0.3089, 0.7569], ["C", "2i", 0.3954, 0.908, 0.2116], ["C", "2i", 0.4315, 0.2507, 0.6494], ["C", "2i", 0.4439, 0.8441, 0.1066], ["C", "2i", 0.4419, 0.2635, 0.8774], ["C", "2i", 0.4555, 0.8587, 0.3349], ["O", "2i", 0.2247, 0.495, 0.614], ["O", "2i", 0.2651, 0.5532, 0.0968], ["O", "2i", 0.3334, 0.7548, 0.6728], ["O", "2i", 0.4187, 0.1587, 0.3782], ["O", "2i", 0.4601, 0.4174, 0.2902], ["O", "2i", 0.4652, 0.7288, 0.8567], ["N", "2i", 0.0643, 0.5654, 0.7693], ["N", "2i", 0.1607, 0.4568, 0.8378], ["N", "2i", 0.1673, 0.9373, 0.9274], ["N", "2i", 0.1986, 0.1244, 0.1659], ["H", "2i", 0.0848, 0.757, 0.1669], ["H", "2i", 0.1042, 0.1944, 0.3663], ["H", "2i", 0.1842, 0.5875, 0.3719], ["H", "2i", 0.2021, 0.0226, 0.5732], ["H", "2i", 0.3202, 0.617, 0.0092], ["H", "2i", 0.3405, 0.5102, 0.1561], ["H", "2i", 0.3838, 0.2888, 0.5548], ["H", "2i", 0.3907, 0.8781, 0.0153], ["H", "2i", 0.4053, 0.3148, 0.957], ["H", "2i", 0.4164, 0.9071, 0.4159], ["Cl", "2i", 0.4792, 0.7283, 0.7146]], "relaxed_in": "r²SCAN+rVV10", "before_relaxation": {"source": "a measured one from the Crystallography Open Database", "space_group": "P-1", "cell": {"a": 9.342, "b": 9.889, "c": 10.512, "alpha": 68.98, "beta": 78.22, "gamma": 81.85}, "sites": [["Ag", "2i", 0.1204, 0.3606, 0.0797], ["C", "2i", 0.0422, 0.7694, 0.276], ["C", "2i", 0.047, 0.6854, 0.5197], ["C", "2i", 0.0624, 0.2072, 0.4657], ["C", "2i", 0.0647, 0.1245, 0.7081], ["C", "2i", 0.0993, 0.6736, 0.3906], ["C", "2i", 0.107, 0.5848, 0.6404], ["C", "2i", 0.1182, 0.1124, 0.5795], ["C", "2i", 0.1219, 0.0216, 0.828], ["C", "2i", 0.2566, 0.4181, 0.7462], ["C", "2i", 0.2855, 0.0261, 0.1822], ["C", "2i", 0.381, 0.3096, 0.7606], ["C", "2i", 0.3955, 0.9064, 0.2051], ["C", "2i", 0.4298, 0.2482, 0.6586], ["C", "2i", 0.4398, 0.8396, 0.1065], ["C", "2i", 0.4471, 0.2685, 0.8765], ["C", "2i", 0.4574, 0.8618, 0.325], ["O", "2i", 0.2266, 0.4955, 0.6171], ["O", "2i", 0.2557, 0.5495, 0.0934], ["O", "2i", 0.3455, 0.7428, 0.6726], ["O", "2i", 0.4317, 0.1657, 0.3705], ["O", "2i", 0.4458, 0.4063, 0.3028], ["O", "2i", 0.467, 0.7146, 0.8529], ["N", "2i", 0.0656, 0.565, 0.7694], ["N", "2i", 0.1637, 0.4541, 0.84], ["N", "2i", 0.1644, 0.9429, 0.922], ["N", "2i", 0.2015, 0.1239, 0.1614], ["H", "2i", 0.0762, 0.7617, 0.1891], ["H", "2i", 0.0977, 0.1996, 0.3789], ["H", "2i", 0.1723, 0.602, 0.3806], ["H", "2i", 0.1913, 0.0407, 0.5701], ["H", "2i", 0.212, 0.622, 0.043], ["H", "2i", 0.321, 0.553, 0.135], ["H", "2i", 0.3873, 0.2804, 0.5791], ["H", "2i", 0.3938, 0.8673, 0.0294], ["H", "2i", 0.4157, 0.3134, 0.9425], ["H", "2i", 0.4241, 0.9045, 0.3924], ["Cl", "2i", 0.4824, 0.7222, 0.7164]]}}, "measured": ["The calculation began from the structure of COD 4309096 (Inorganic Chemistry, 2005, doi:10.1021/ic050218s)."], "notes_on_the_results": {"notes": ["DFT reaches this structure both by itself and after a learned potential has taken the relaxation's first steps. No distortion of lower symmetry was looked for, except any that an order of spins or orbitals brings, so the crystal may be unstable against one.", "Its volume ends 7% smaller than in the measured structure from which it began. The calculation leaves out thermal and zero-point expansion.", "The strongest bonds, judged by their lengths, form chains and separate ClO₄ groups, and the shortest contact between those is O–H at 1.86 Å. Between atoms other than H it is O–O at 2.82 Å.", "No moments survive from a start with parallel spins.", "The band gap is direct, at a point near k = (0.5, 0.25, 0.42). The valence bands are as high at the zone-boundary point k = (0.5, 0.5, 0), to within 0.01 eV. Here k is in the reciprocal axes of the conventional cell."]}, "run_times": {"relaxation_and_ground_state": ["The learned potential PET-MAD, first guess at the structure, which DFT may not use (76 atoms): 80 s on 4 vCPUs (AMD EPYC).", "r²SCAN+rVV10 single point, 2 runs (76 atoms, 12 k-points, spin-polarised): 14 to 22 s each on 16 vCPUs (AMD EPYC).", "r²SCAN+rVV10 relaxation, 4 runs (76 atoms): from 17 s (18 k-points, 2 steps) to 57 s (12 k-points, 14 steps) on 16 vCPUs (AMD EPYC), summing to 2.5 min.", "r²SCAN+rVV10 single point with band energies, 2 runs (76 atoms, 18 k-points): 49 s (bands at 70 k-points) and 52 s (bands at 95 k-points) on 16 vCPUs (AMD EPYC).", "Together these used 81 vCPU-minutes."]}}